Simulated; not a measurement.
{"formula": "Ba2Ca2Ga3", "space_group": "C2/m", "property": "magnetic ground state among collinear orders", "method": {"name": "r²SCAN", "program": "dft", "known_error": "On metals with no moment on V to Ni or in an f shell in our tests, it told rightly whether a magnet has a net moment or is an antiferromagnet in 4 of 7, gave moments to 7 of 18 that have no magnetic order, and made weak magnets' moments several times too large. Its competing phases and elements may have used any of our builds. Put on one zero, their energies agreed within 0.13 meV per atom in nine of ten, but about one magnetic run in fifty ended in another state."}, "notes": ["The moments are spins alone, and a site's is that within a sphere whose radius is about 0.4 of its atom's shortest bond.", "A label such as Ga1 counts that element's sites, in the structure's order.", "The polarisation is averaged over about 0.1 eV."], "caution": "Some of these results are doubtful; see the notes after them.", "values": {"magnetic_order": "ferromagnetic", "kind_of_order_is_decided_in_this_method": false, "net_moment_μB_per_formula_unit": 0.33, "magnetisation_T": 0.016, "site_moments_μB": {"Ga1": -0.04}, "spin_polarisation_at_fermi_level_percent": 11, "list_of_orders": [{"order": "parallel spins", "energy_meV_per_magnetic_atom": 0}, {"order": "no moments", "energy_meV_per_magnetic_atom": 4.6}]}, "structure": {"cell": {"a": 15.381, "b": 3.982, "c": 8.136, "beta": 107.52}, "sites": [["Ba", "4i", 0.314, 0, 0.7471], ["Ca", "4i", 0.4359, 0, 0.2446], ["Ga", "2a", 0, 0, 0], ["Ga", "4i", 0.0805, 0, 0.4707]], "relaxed_in": "r²SCAN", "starting_structure": "a calculated one from the Alexandria database"}, "ground_state": {"method": "r²SCAN", "program": "dft", "energy_above_hull_meV_per_atom": 103}, "notes_on_the_results": {"notes": ["By their coarse meshes of k-points, the list's energies can be several meV off.", "The magnetic order is undecided, since no order with opposed spins was tried. The values are for parallel spins. DFT often gives a metal weak moments that the real one lacks, so this one's may not be real.", "This is the lowest state found from two collinear starts. The list's distances and energies, per magnetic atom, are from rougher runs with fewer k-points, on the structure relaxed from parallel spins. With the full k-points, and relaxed only where that promised a gain, the best other state lies 3.8 meV per magnetic atom higher. Most of the moment lies outside the spheres of the atoms that count as magnetic, so these energies aren't couplings between those atoms' spins. The atoms that count as magnetic here are all of the Ba and 1/3 of the Ga."]}}